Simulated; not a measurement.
{"formula": "KMgBO3", "space_group": "P2_13", "property": "Bader charges", "method": {"name": "r²SCAN, with Bader's analysis of the density", "program": "our DFT code", "known_error": "In our tests on over 100 crystals, our DFT code's and VASP's mean charges of an element differed by 0.01 e in the median, and by about 0.3 e at most, in perchlorates, where our DFT code's match a calculation with all the electrons."}, "notes": ["A Bader charge is not an oxidation state: in a salt it's usually smaller, and in an alloy it also counts how the atoms share the space.", "Our own script averages the atoms' charges, and gives any maximum of the density on a bond between two like atoms of a non-metal or metalloid to those atoms.", "The remaining notes are on the crystal's structure and ground state.", "The gap in r²SCAN is typically 20 to 30% too narrow, by our tests."], "values": {"mean_charges_e": {"K": 0.87, "Mg": 1.76, "B": 2.38, "O": -1.67}, "mean_basin_volumes_Å3": {"K": 19.6, "Mg": 4.8, "B": 1.7, "O": 17.3}}, "structure": {"cell": {"a": 6.813}, "sites": [["K", "4a", 0.1152, 0.1152, 0.1152], ["Mg", "4a", 0.3939, 0.3939, 0.3939], ["B", "4a", 0.8444, 0.8444, 0.8444], ["O", "12b", 0.0047, 0.3345, 0.7891]], "relaxed_in": "r²SCAN", "starting_structure": "a measured one from the Crystallography Open Database"}, "ground_state": {"method": "r²SCAN", "program": "our DFT code", "energy_above_hull_meV_per_atom": 1, "magnetic_order": "none"}, "run_times": {"this_property": ["Our DFT code, r²SCAN single point with Bader charges (24 atoms, 128 k-points): 31 s on 4 vCPUs (AMD EPYC)."]}}